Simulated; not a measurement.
{"formula": "Sc5Au4Zn", "space_group": "P4/mmm", "property": "relaxed structure and formation energy", "method": {"name": "r²SCAN", "program": "our DFT code", "known_error": "On alloys and other crystals with few anions or none in our tests, it missed measured formation enthalpies by 0.05 eV per atom and volumes by 1.5% on average. Its competing phases and elements may have used any of our builds. Put on one zero, their energies agreed within 0.13 meV per atom in nine of ten, but about one magnetic run in fifty ended in another state."}, "notes": ["A learned potential took the relaxation's first steps, and DFT finished it. No distortion of lower symmetry was looked for, except any that an order of spins or orbitals brings, so the crystal may be unstable against one.", "The values with spin–orbit coupling rest on a further run, with no atom moved. All the others leave it out. In our tests on six compounds, our DFT code and VASP differed by 0.01 eV per atom on average in the coupling's effect on the formation energy.", "The hull is built from a list of measured and predicted phases of these elements, in the same method. Most of those were relaxed by a learned potential and then loosely by DFT, which in a few left the potential's cell as it was.", "In our tests the cohesive energies of 22 transition metals missed by 0.4 eV per atom on average, and a compound carries its elements' errors in proportion.", "The states at the Fermi level are averaged over about 0.1 eV.", "A label such as Sc1 counts that element's sites, in the structure's order.", "The formation energy is relative to hcp Sc (ferromagnetic in r²SCAN, unlike the real metal; the moments lower that metal by about 40 meV per Sc atom), fcc Au and hcp Zn.", "Our list of phases has no other structure of this formula, so none was compared."], "values": {"formation_energy_eV_per_atom": -0.771, "energy_above_hull_meV_per_atom": 6, "cohesive_energy_eV_per_atom": 4.3, "band_gap_eV": 0.0, "states_at_fermi_level_per_eV_per_atom": 0.6, "unenhanced_sommerfeld_coefficient_mJ_per_K2_per_mol_of_atoms": 1.41, "density_g_per_cm3": 9.33, "volume_Å3_per_atom": 19.18, "magnetic_order": "none", "formation_energy_with_spin_orbit_eV_per_atom": -0.797, "band_gap_with_spin_orbit_eV": 0.0, "states_at_fermi_level_with_spin_orbit_per_eV_per_atom": 0.62, "dimensions_of_bonding": 3, "is_polar": false, "nearest_neighbours_Å": {"Sc–Zn": 2.89, "Sc–Au": 2.9}, "neighbours": {"Sc1": "8 Au at 2.94 Å and 6 Sc (2 at 3.37 and 4 at 3.39 Å)", "Sc2": "8 Au (4 at 2.92 and 4 at 2.95 Å) and 6 Sc (1 at 3.36, 1 at 3.37 and 4 at 3.39 Å)", "Sc3": "4 Zn at 2.89 Å, 4 Au at 2.90 Å and 6 Sc (1 at 3.25, 1 at 3.36 and 4 at 3.39 Å)", "Au1": "8 Sc (4 at 2.92 and 4 at 2.94 Å) and 6 Au (4 at 3.39, 1 at 3.40 and 1 at 3.41 Å)", "Au2": "8 Sc (4 at 2.90 and 4 at 2.95 Å), 1 Zn at 3.26 Å and 5 Au (4 at 3.39 and 1 at 3.40 Å)", "Zn": "8 Sc at 2.89 Å and 2 Au at 3.26 Å"}, "shortest_distances_of_other_pairs_Å": {"Zn–Zn": 3.39}, "lowest_mixture_of_other_formulas": [{"formula": "Sc6Au5Zn", "space_group": "Cmmm", "share_of_atoms": 0.9, "formation_energy_eV_per_atom": -0.791, "structure_is_from": "Alexandria"}, {"formula": "Sc2AuZn", "space_group": "P4/mmm", "share_of_atoms": 0.1, "formation_energy_eV_per_atom": -0.651, "structure_is_from": "OQMD"}], "energy_above_that_mixture_meV_per_atom": 6}, "structure": {"cell": {"a": 3.388, "c": 16.714}, "sites": [["Sc", "1a", 0, 0, 0], ["Sc", "2g", 0, 0, 0.2018], ["Sc", "2g", 0, 0, 0.4027], ["Au", "2h", 0.5, 0.5, 0.1019], ["Au", "2h", 0.5, 0.5, 0.3051], ["Zn", "1d", 0.5, 0.5, 0.5]], "relaxed_in": "r²SCAN", "before_relaxation": {"source": "a calculated one from the Alexandria database", "space_group": "P4/mmm", "cell": {"a": 3.4, "c": 16.903}, "sites": [["Sc", "1a", 0, 0, 0], ["Sc", "2g", 0, 0, 0.2024], ["Sc", "2g", 0, 0, 0.4029], ["Au", "2h", 0.5, 0.5, 0.1019], ["Au", "2h", 0.5, 0.5, 0.3049], ["Zn", "1d", 0.5, 0.5, 0.5]]}}, "notes_on_the_results": {"notes": ["The relaxed crystal is itself among the listed phases, one from Alexandria.", "No lower state came from starting with parallel spins."]}, "run_times": {"relaxation_and_ground_state": ["The learned potential PET-MAD, first guess at the structure, which DFT may not use (10 atoms): 9 s on 4 vCPUs (AMD EPYC).", "Our DFT code, r²SCAN single point, 5 runs (10 atoms): from 12 s (256 k-points, light settings) to 25 s (256 k-points, spin-polarised, light settings) on 4 vCPUs (AMD EPYC), summing to 93 s.", "Our DFT code, r²SCAN relaxation (10 atoms, 256 k-points, 5 steps): 10 s on 16 vCPUs (AMD EPYC).", "Our DFT code, r²SCAN single point with band energies (10 atoms, 256 k-points, bands at 141 k-points): 12 s on 16 vCPUs (AMD EPYC).", "Our DFT code, r²SCAN single point with density of states (10 atoms, 98 k-points, 784-point k-mesh for the density of states): 24 s on 4 vCPUs (AMD EPYC).", "Our DFT code, r²SCAN+SOC single point with density of states (10 atoms, 98 k-points, 784-point k-mesh for the density of states): 25 s on 16 vCPUs (AMD EPYC).", "Together these used 21 vCPU-minutes."]}}